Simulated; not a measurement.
{"title": "Cl* + H* → HCl(g), at neighbouring atoms of two dimers in one row (Ge–Cl and Ge–H) on otherwise H-covered Si(001)-2×1, with its top three layers of Ge", "sort": "recombinative desorption", "process": "epitaxy on Si from the vapour, or its doping, pretreatment or contamination", "equation": "Cl* + H* → HCl(g)", "surface": "H-covered Si(001)-2×1, with its top three layers of Ge: rows of dimers, eight to a cell. Each dangling bond bears H, except at the reacting site. The site is neighbouring atoms of two dimers in one row (Ge and Ge), of which the first bears Cl and the second H. In the equation, * marks a group on the surface.", "series": [{"series": "recombinative desorption, as the top layers change (reaction: Cl* + H* → HCl(g); crystal: Si; face: (001)-2×1; cover of the other sites: H; site: neighbouring atoms of two dimers in one row)", "what_changes": "the top layers", "here": "with its top three layers of Ge, at neighbouring atoms of two dimers in one row (Ge–Cl and Ge–H)"}, {"series": "recombinative desorption, as the reaction changes (crystal: Si; face: (001)-2×1; cover of the other sites: H; site: neighbouring atoms of two dimers in one row; top layers: with its top three layers of Ge)", "what_changes": "the reaction", "here": "Cl* + H* → HCl(g), at neighbouring atoms of two dimers in one row (Ge–Cl and Ge–H)"}, {"series": "recombinative desorption, as the site changes (reaction: Cl* + H* → HCl(g); crystal: Si; face: (001)-2×1; cover of the other sites: H; top layers: with its top three layers of Ge)", "what_changes": "the site", "here": "at neighbouring atoms of two dimers in one row (Ge–Cl and Ge–H)"}, {"series": "recombinative desorption, as the cover of the other sites changes (reaction: Cl* + H* → HCl(g); crystal: Si; face: (001)-2×1; top layers: with its top three layers of Ge; at neighbouring atoms of two dimers in one row (Ge–Cl and Ge–H))", "what_changes": "the cover of the other sites", "here": "H"}], "method": {"slab": "The slab has 7 atomic layers, and was built at the bulk's r²SCAN+rVV10 lattice constants. Its lowest two layers are held, as is the underside's ending of H. The top's reconstruction and cover were chosen, and weren't tested against others. For this record DFT relaxed all but the 64 held atoms of the slab's 160 (Ge₄₈Si₆₄H₄₇Cl), in a periodic cell of 15.37 by 15.37 Å at 90° (2.36 nm²) that is 25 Å high.", "dft": "Plane-wave PAW DFT in our DFT code, with a cutoff of 510 eV (around which the plane waves fade out), the single k-point (0.25, 0.25), Gaussian smearing of 0.02 eV and a dipole correction. Each gas is one molecule in a box, at the same cutoff. Structures were converged on r²SCAN+rVV10's own forces, to 0.03 eV/Å unless a doubt says otherwise, by our optimiser, in which a learned potential only chooses the next point. Each energy is then a single point with a search for lower electronic states, magnetic ones included. The values in HSE06-D3(BJ), rev-vdW-DF2 and RPBE are such single points on r²SCAN+rVV10's structures, and not those methods' own minima or saddles. RPBE has no dispersion term, so can put a state that dispersion binds, as it does a large adsorbed molecule, far too high.", "search": "Paths were searched with the potential PET-MAD (PET-MAD-S 1.6, learned from r²SCAN without spin), with D3(BJ) added. From 1 choice of reacting atoms it relaxed 95 poses with the bonds half made, tried to climb from 1 of them to saddles, and drove the bonds from 10 other starts, and found 11 paths, repeats included. 2 of the lowest paths were then tried in DFT. The record gives one that runs downhill from the gas if there is one, and otherwise the lowest, preferring those without side reactions. Each saddle has a negative curvature in DFT, and was followed down on both sides. A lower path, or another reaction altogether, may exist.", "clusters": "A value “on a cluster” is the slab's in HSE06-D3(BJ), plus the named method's less HSE06-D3(BJ)'s on H15ClGe9, which is cut from each structure around the reacting atoms, with H on its 12 cut bonds. A gas is its own cluster. Those runs are our DFT code's, all-electron and scalar-relativistic, with the functionals in x2c-TZVPPall with added diffuse functions, and with no counterpoise correction. Whatever the cluster leaves out, such as most of a molecule's binding by dispersion, stays the hybrid's. As a test of the cut, the change from r²SCAN+rVV10 to HSE06-D3(BJ) in the reaction energy differs by 0.01 eV between cluster and slab, or 0% of that value.", "zero_point_terms": "They are harmonic, from the vibrations of 11 atoms at and around the reacting bonds, with all the others held. Each is for r²SCAN+rVV10's own states, and needn't suit a method whose value is between others."}, "known_errors": ["This sort of step missed our check against measurements. Against 6 measured barriers to the desorption of H₂ from Si, Ge and diamond, and of HCl and HBr from Ge, with zero-point terms added and the lowest of our mechanisms for each, r²SCAN+rVV10 was off by 0.33 eV on average (15% of their mean size), and too high in 4. On the same structures the error was 0.34 eV (15%) in HSE06-D3(BJ), 0.43 eV (19%) in rev-vdW-DF2, 0.49 eV (21%) in RPBE. Of 8 differences over 0.3 eV between those cases, r²SCAN+rVV10 had the right sign in 8, and was off by 0.63 eV (39%) on average. Most of the references rest on desorption peaks with an assumed prefactor, and are uncertain by about 15%. The largest misses, on diamond, are each for one mechanism. ", "In 94 random steps of this kind, a second search with two to four times the tries found a path more than 0.1 eV lower, or one with no barrier, in 6, where barriers averaged 1.0 eV. Six slower ones hadn't ended, and neither search can find a mechanism that wasn't among its routes.", "On our structures, mostly of non-metals, VASP's single points repeated 133 of r²SCAN+rVV10's barriers to 0.008 eV on average (1% of their mean size), and 159 reaction energies to 0.012 eV (1%). A finer k-mesh moved such values by under 0.01 eV on average (under 1%), and by 0.17 eV at most.", "Energies are electronic ones, extrapolated to no smearing, with no zero-point, thermal or entropy terms and no spin–orbit coupling. They hold for this slab and coverage, and the slab's size wasn't varied for this case."], "doubts": ["Some of these results are doubtful; see the notes after them."], "reacting_bonds": {"site_and_mechanism": "the two groups join and leave", "bonds_to_form": ["Cl160–H159"], "bonds_to_break": ["Ge15–H159"], "bonds_free_to_break_or_stay": ["Ge11–Cl160"]}, "outcome": "One saddle was found on the path.", "values": [{"quantity": "barrier", "definition": "The energy of the saddle less that of the surface before the step.", "eV": {"r²SCAN+rVV10": 2.47, "HSE06-D3(BJ)": 2.63, "rev-vdW-DF2": 1.72, "RPBE": 1.6, "ωB97M-V on a cluster": null}, "agreement": "The slab's 3 methods with dispersion span 0.91 eV, or 37% of r²SCAN+rVV10's value.", "zero_point_term_to_add_eV": {"r²SCAN+rVV10": -0.07}}, {"quantity": "reverse barrier", "definition": "The energy of the saddle less that of the path's end.", "eV": {"r²SCAN+rVV10": 0.05, "HSE06-D3(BJ)": 0.06, "rev-vdW-DF2": 0.12, "RPBE": 0.16, "ωB97M-V on a cluster": null}, "agreement": "The slab's 3 methods with dispersion span 0.07 eV.", "zero_point_term_to_add_eV": {"r²SCAN+rVV10": -0.01}}, {"quantity": "largest rise", "definition": "Each method's own largest rise from one state to a later one, between the reactants and the products, among the states that it calculated. In r²SCAN+rVV10 it's from the surface before the step to the saddle.", "eV": {"r²SCAN+rVV10": 2.47, "HSE06-D3(BJ)": 2.63, "rev-vdW-DF2": 1.93, "RPBE": 1.63, "ωB97M-V on a cluster": null}, "agreement": "The slab's 3 methods with dispersion span 0.70 eV, or 28% of r²SCAN+rVV10's value.", "zero_point_term_to_add_eV": {"r²SCAN+rVV10": -0.07}}, {"quantity": "reaction energy", "definition": "The energy of the products apart less that of the surface before the step. It's negative where the step releases energy. The surface after is the lowest of 3 relaxed forms.", "eV": {"r²SCAN+rVV10": 2.38, "HSE06-D3(BJ)": 2.38, "rev-vdW-DF2": 1.93, "RPBE": 1.63, "ωB97M-V on a cluster": 2.47}, "agreement": "The slab's 3 methods with dispersion agree on the sign, and span 0.45 eV, or 19% of r²SCAN+rVV10's value. RPBE, without dispersion, has the same sign as r²SCAN+rVV10.", "zero_point_term_to_add_eV": {"r²SCAN+rVV10": -0.06}}, {"quantity": "reaction energy before anything leaves", "definition": "The energy of the path's end less that of the surface before the step.", "eV": {"r²SCAN+rVV10": 2.42, "HSE06-D3(BJ)": 2.56, "rev-vdW-DF2": 1.6, "RPBE": 1.44, "ωB97M-V on a cluster": 2.79}, "agreement": "The slab's 3 methods with dispersion agree on the sign, and span 0.96 eV, or 40% of r²SCAN+rVV10's value. RPBE, without dispersion, has the same sign as r²SCAN+rVV10.", "zero_point_term_to_add_eV": {"r²SCAN+rVV10": -0.07}}, {"quantity": "desorption energy of what leaves", "definition": "The energy of the products apart less that of the path's end. It includes the surface's relaxation afterwards, and no barrier to it was searched for.", "eV": {"r²SCAN+rVV10": -0.04, "HSE06-D3(BJ)": -0.18, "rev-vdW-DF2": 0.33, "RPBE": 0.2, "ωB97M-V on a cluster": -0.32}, "agreement": "The slab's 3 methods with dispersion disagree on the sign, and span 0.51 eV. RPBE, without dispersion, has the opposite sign to r²SCAN+rVV10.", "zero_point_term_to_add_eV": {"r²SCAN+rVV10": 0.0}}], "rate_constants": {"about": "log₁₀ of rates in s⁻¹ over one saddle at one site, by harmonic transition-state theory. Each takes its method's energies, and r²SCAN+rVV10's quantum vibrations of the atoms that the zero-point terms cover, with those under 50 cm⁻¹ raised to that. The spread is that of the methods with dispersion. It isn't the whole error, since tunnelling, other paths, anharmonic motion and the other atoms' entropy are left out. None is given where a barrier is too low for the theory, or from a molecule that the method binds by under 3kT. They haven't been checked against measurements, and aren't rates of growth or etching.", "tables": [{"of": "From the surface before the step over the saddle.", "rates": [{"celsius": 400, "log10_per_second": {"r²SCAN+rVV10": -3.4, "HSE06-D3(BJ)": -4.5, "rev-vdW-DF2": 2.2, "RPBE": 3.1}, "spread_in_decades": 6.7}, {"celsius": 600, "log10_per_second": {"r²SCAN+rVV10": 0.9, "HSE06-D3(BJ)": 0.0, "rev-vdW-DF2": 5.2, "RPBE": 5.9}, "spread_in_decades": 5.2}, {"celsius": 800, "log10_per_second": {"r²SCAN+rVV10": 3.5, "HSE06-D3(BJ)": 2.8, "rev-vdW-DF2": 7.0, "RPBE": 7.6}, "spread_in_decades": 4.2}, {"celsius": 1000, "log10_per_second": {"r²SCAN+rVV10": 5.3, "HSE06-D3(BJ)": 4.7, "rev-vdW-DF2": 8.3, "RPBE": 8.8}, "spread_in_decades": 3.6}]}, {"of": "Backwards from the path's end over the saddle. The molecule can desorb instead, so this doesn't rank gases by how readily they react.", "rates": [{"celsius": 400, "log10_per_second": {"r²SCAN+rVV10": null, "HSE06-D3(BJ)": null, "rev-vdW-DF2": 11.4, "RPBE": 11.1}}, {"celsius": 600, "log10_per_second": {"r²SCAN+rVV10": null, "HSE06-D3(BJ)": null, "rev-vdW-DF2": 11.6, "RPBE": null}}, {"celsius": 800, "log10_per_second": {"r²SCAN+rVV10": null, "HSE06-D3(BJ)": null, "rev-vdW-DF2": 11.7, "RPBE": null}}]}]}, "notes": ["HSE06-D3(BJ)'s values, and those on a cluster that build on them, are less sure, since the program warned of the saddle and the path's end (gap may close).", "ωB97M-V on a cluster gave no energy for the saddle. A closed shell or a doublet on the cluster can't stand for the slab's spin."], "states": {"about": "All of these are r²SCAN+rVV10's, unless a key names another method. An atom's number is its place in the cell, and a bonded neighbour is any atom within about 1.3 times the sum of the covalent radii, which at a saddle can be a mere contact. Energies count from the surface before the step, with any arriving gas far away. An imaginary wavenumber is from DFT's curvature along a direction that the optimiser's model gave, so its size is a lower limit. Stiff vibrations are the harmonic ones above 1300 cm⁻¹, of the atoms around the reacting bonds alone. Bader's charges are left out where their basins were doubtful, and on a slab with covalent bonds between like atoms, where their signs can mislead. Löwdin's are on another scale, and are too positive by the electrons that their orbitals miss, as their mean shows. Atoms' moments are Hirshfeld's. A slab's gap and edges are those of the whole thin slab at its k-points, surface states and underside included, so they aren't the material's own. Those points omit Γ, so they can overstate even the slab's gap, and serve only to compare states. Where a molecule has no bound empty level, its LUMO is a state of its box. The dipole is the whole cell's, and is positive where its positive end is on top.", "in_order": [{"state": "the surface before the step", "is": "a minimum", "energy_eV": 0.0, "lengths_Å": {"Cl160–H159": 3.89, "Ge15–H159": 1.53, "Ge11–Cl160": 2.19}, "stiff_vibrations_per_cm": [2066, 2074, 2079], "bonded_neighbours_Å": {"Ge11": "Cl160 2.19, Ge23 2.41, Ge27 2.41, Ge12 2.48", "Ge15": "H159 1.53, Ge27 2.40, Ge31 2.41, Ge16 2.48", "H159": "Ge15 1.53", "Cl160": "Ge11 2.19"}, "loewdin_charges_e": {"Ge11": 0.31, "Ge15": 0.11, "H159": -0.01, "Cl160": -0.27, "mean of all atoms": 0.03}, "gap_eV": {"r²SCAN+rVV10": 1.76, "HSE06-D3(BJ)": 2.19}, "band_edges_from_the_vacuum_eV": {"r²SCAN+rVV10": {"highest_filled": -5.16, "lowest_empty": -3.4}, "HSE06-D3(BJ)": {"highest_filled": -5.37, "lowest_empty": -3.18}}, "dipole_e_Å": 0.04}, {"state": "the path's start", "is": "a minimum", "energy_eV": 0.0, "lengths_Å": {"Cl160–H159": 3.89, "Ge15–H159": 1.53, "Ge11–Cl160": 2.19}}, {"state": "the saddle", "is": "a saddle", "energy_eV": 2.47, "lengths_Å": {"Cl160–H159": 1.32, "Ge15–H159": 2.34, "Ge11–Cl160": 3.91}, "angles_deg": {"Ge15–H159–Cl160": 166, "Ge11–Cl160–H159": 67}, "imaginary_wavenumber_per_cm": 141, "stiff_vibrations_per_cm": [2040, 2044, 2360], "bonded_neighbours_Å": {"Ge11": "Ge12 2.51, Ge23 2.52, Ge27 2.62", "Ge15": "Ge16 2.51, Ge27 2.52, Ge31 2.55", "H159": "Cl160 1.32", "Cl160": "H159 1.32"}, "loewdin_charges_e": {"Ge11": 0.0, "Ge15": -0.09, "H159": 0.22, "Cl160": -0.22, "mean of all atoms": 0.03}, "moments_muB": {"cell": 0.0, "Ge11": 0.16}, "gap_eV": {"r²SCAN+rVV10": 0.22, "HSE06-D3(BJ)": 0.44}, "dipole_e_Å": -0.11}, {"state": "the path's end", "is": "a minimum", "energy_eV": 2.42, "lengths_Å": {"Cl160–H159": 1.32, "Ge15–H159": 2.36, "Ge11–Cl160": 3.91}, "stiff_vibrations_per_cm": [2032, 2043, 2373], "bonded_neighbours_Å": {"Ge11": "Ge12 2.53, Ge23 2.60, Ge27 2.61", "Ge15": "Ge16 2.51, Ge31 2.55, Ge27 2.64", "H159": "Cl160 1.32", "Cl160": "H159 1.32"}, "loewdin_charges_e": {"Ge11": -0.02, "Ge15": -0.09, "H159": 0.22, "Cl160": -0.23, "mean of all atoms": 0.03}, "gap_eV": {"r²SCAN+rVV10": 0.42, "HSE06-D3(BJ)": 0.67}, "dipole_e_Å": -0.14}, {"state": "the surface after the step", "is": "a minimum", "stiff_vibrations_per_cm": [2030, 2068], "bonded_neighbours_Å": {"Ge11": "Ge27 2.47, Ge23 2.48, Ge12 2.57", "Ge15": "Ge27 2.38, Ge31 2.38, Ge16 2.48"}, "loewdin_charges_e": {"Ge11": -0.1, "Ge15": 0.2, "mean of all atoms": 0.03}, "gap_eV": {"r²SCAN+rVV10": 0.89, "HSE06-D3(BJ)": 1.28}, "band_edges_from_the_vacuum_eV": {"r²SCAN+rVV10": {"highest_filled": -4.99, "lowest_empty": -4.1}, "HSE06-D3(BJ)": {"highest_filled": -5.17, "lowest_empty": -3.89}}, "dipole_e_Å": 0.18}, {"state": "the leaving gas", "is": "a molecule of HCl", "lengths_Å": {"Cl160–H159": 1.28}, "stiff_vibrations_per_cm": [2970], "bonded_neighbours_Å": {"H159": "Cl160 1.28", "Cl160": "H159 1.28"}, "loewdin_charges_e": {"H159": 0.28, "Cl160": -0.19, "mean of all atoms": 0.05}, "homo_lumo_gap_eV": {"r²SCAN+rVV10": 7.77, "HSE06-D3(BJ)": 8.29}}]}, "structures": {"about": "Positions in Å of the reacting groups and the atoms that hold them, with the vacuum along +z. The slab is periodic in its plane, so two bonded atoms may be printed a cell apart. The minima and saddles are r²SCAN+rVV10's.", "the path's start": "Ge11 8.40 7.69 15.15; Ge12 10.88 7.69 15.22; Ge15 8.37 11.54 15.23; Ge16 10.85 11.53 15.23; Ge23 7.76 5.74 13.89; Ge27 7.76 9.64 13.89; Ge31 7.78 13.45 13.90; H159 7.77 11.53 16.64; Cl160 7.53 7.69 17.16", "the saddle": "Ge11 8.26 7.79 15.57; Ge12 10.76 7.69 15.28; Ge15 8.24 11.54 15.68; Ge16 10.72 11.52 15.30; Ge23 7.82 5.95 13.91; Ge27 7.79 9.78 13.93; Ge31 7.79 13.30 13.90; H159 6.77 10.61 17.24; Cl160 5.92 9.86 17.91", "the path's end": "Ge11 8.24 7.75 15.77; Ge12 10.72 7.71 15.30; Ge15 8.26 11.43 15.67; Ge16 10.74 11.50 15.29; Ge23 7.81 5.99 13.90; Ge27 7.81 9.52 13.90; Ge31 7.81 13.23 13.92; H159 6.76 10.57 17.27; Cl160 5.87 9.93 17.99"}, "notes_on_the_results": {"doubts": ["At the saddle none of the step's own bonds is clearly forming or breaking: each is either well beyond a bond's length or little changed by the unstable mode, in which Ge11 moves most. So it's either a very loose saddle or that of another motion on the way, such as a group's turning. Values that rest on it are this path's, and a better path may lie lower."]}, "run_times": ["relaxations with the learned potential PET-MAD and D3(BJ) (160 atoms): 27 s on 8 vCPUs (AMD EPYC).", "search for the step's paths with the learned potential PET-MAD and D3(BJ) (160 atoms): 486 s on 16 vCPUs (AMD EPYC).", "r²SCAN+rVV10 relaxation in our DFT code, with the learned potential PET-MAD choosing the steps, 6 runs (158 to 160 atoms): 63 to 1,641 s each on 16 vCPUs (AMD EPYC, AMD EPYC 9755, Intel Xeon).", "r²SCAN+rVV10 single point in our DFT code, with a search for lower electronic states, 9 runs (158 to 160 atoms): 124 to 1,000 s each on 16 vCPUs (AMD EPYC, AMD EPYC 9755, Intel Xeon).", "r²SCAN+rVV10 search for saddles and their ends in our DFT code, with the learned potential PET-MAD choosing the steps (160 atoms): 12,053 s on 16 vCPUs (AMD EPYC).", "r²SCAN+rVV10 relaxation of a molecule in our DFT code, with the learned potential PET-MAD choosing the steps (2 atoms): 12 s on 8 vCPUs (AMD EPYC 9755).", "r²SCAN+rVV10 single point of a molecule in our DFT code, with a search for lower electronic states (2 atoms): 29 s on 8 vCPUs (AMD EPYC 9755).", "rev-vdW-DF2 single point of a molecule in our DFT code, with a search for lower electronic states (2 atoms): 19 s on 8 vCPUs (AMD EPYC 9755).", "RPBE single point of a molecule in our DFT code, with a search for lower electronic states (2 atoms): 10 s on 8 vCPUs (AMD EPYC 9755).", "HSE06-D3(BJ) single point of a molecule in our DFT code, with a search for lower electronic states (2 atoms): 20 s on 8 vCPUs (AMD EPYC 9755).", "rev-vdW-DF2 single point in our DFT code, with a search for lower electronic states (160 atoms): 106 s on 16 vCPUs (AMD EPYC).", "RPBE single point in our DFT code, with a search for lower electronic states (160 atoms): 217 s on 16 vCPUs (AMD EPYC 9755).", "HSE06-D3(BJ) single point in our DFT code, with a search for lower electronic states (160 atoms): 1,316 s on 16 vCPUs (AMD EPYC).", "rev-vdW-DF2 single points on 3 structures in our DFT code, with a search for lower electronic states (160 atoms): 439 s on 16 vCPUs (Intel Xeon).", "RPBE single points on 3 structures in our DFT code, with a search for lower electronic states (160 atoms): 875 s on 16 vCPUs (Intel Xeon).", "HSE06-D3(BJ) single points on 3 structures in our DFT code, with a search for lower electronic states (160 atoms): 3,881 s on 32 vCPUs (AMD EPYC 9755).", "r²SCAN+rVV10 force constants by finite differences in our DFT code, 4 runs (158 to 160 atoms): 1,046 to 7,204 s each on 16 vCPUs (AMD EPYC, Intel Xeon).", "r²SCAN+rVV10 force constants by finite differences in our DFT code (2 atoms): 49 s on 8 vCPUs (AMD EPYC 9755).", "single points of a molecule or a capped cluster in HSE06-D3(BJ), ωB97M-V, r²SCAN+rVV10, in a triple-zeta basis, in our DFT code, 2 runs (25 atoms): 44 to 92 s each on 16 vCPUs (AMD EPYC, Intel Xeon).", "single points of a molecule or a capped cluster in HSE06-D3(BJ), ωB97M-V, r²SCAN+rVV10, in a triple-zeta basis, in our DFT code, 2 runs (2 to 23 atoms): 6 to 106 s each on 8 vCPUs (AMD EPYC 9755, Intel Xeon)."]}